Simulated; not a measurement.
{"formula": "Zr2InC", "space_group": "P6_3/mmc", "property": "relaxed structure and ground state", "method": {"name": "vdW-DF-cx", "program": "VASP 6.6.1", "in_general": "The crystal is relaxed with density functional theory in VASP, a plane-wave PAW code, using vdW-DF-cx, a nonlocal van der Waals functional, with spin. DFT starts from a learned potential's guess (PET-MAD or PET-OMat) where that lies near the starting structure, and from the starting structure too where the guess goes far. A few collinear magnetic orders are tried wherever a moment survives, and the relaxation keeps the starting symmetry unless such an order lowers it. All this is at 0 K, for perfectly ordered crystals, without zero-point energy, spin–orbit coupling or a Hubbard U. VASP gives the energies, forces and stresses, and our own optimiser moves the atoms and the cell, with the stress corrected for the finite cutoff."}, "values": {"volume_Å3_per_atom": 18.01, "density_g_per_cm3": 7.13, "formation_energy_eV_per_atom": -0.798, "band_gap_eV": 0.0, "magnetic_order": "none"}, "structure": {"cell": {"a": 3.336, "c": 14.945}, "sites": [["Zr", "4f", "1/3", "2/3", 0.5826], ["In", "2c", "1/3", "2/3", 0.25], ["C", "2a", 0, 0, 0]], "relaxed_in": "vdW-DF-cx", "starting_structure": "a calculated one from the Materials Project", "before_relaxation": {"space_group": "P6_3/mmc", "cell": {"a": 3.363, "c": 15.034}, "sites": [["Zr", "4f", "1/3", "2/3", 0.5823], ["In", "2c", "1/3", "2/3", 0.25], ["C", "2a", 0, 0, 0]]}}, "notes_on_the_results": {"notes": ["Relaxed Zr₂InC: space group P6_3/mmc, 8 atoms in the primitive cell, 18.01 Å³ per atom, 7.13 g/cm³", "Neighbours: Zr has 3 C at 2.29 Å, 9 Zr (3 at 3.13 and 6 at 3.34 Å) and 3 In at 3.16 Å. In has 6 Zr at 3.16 Å and 6 In at 3.34 Å [anticuboctahedron]. C has 6 Zr at 2.29 Å [CZr₆ octahedron, angles 86 to 94°].", "Formation energy: −0.798 eV per atom, from hcp Zr (space group P6_3/mmc), tetragonal In (space group I4/mmm) and graphite (space group P6_3/mmc).", "Magnetism: no moments. No lower state came from starting with parallel spins.", "Band gap (vdW-DF-cx): none, so it is a metal. Its electrons could fill whole bands, but these overlap the next by at least 1.84 eV. The density of states at the Fermi level, averaged over about 0.1 eV, is 0.28 per eV per atom."]}, "run_times": {"this_calculation": ["VASP, vdW-DF-cx single point, 4 runs (8 atoms): from 40 s (300 k-points, light settings) to 86 s (432 k-points) on 16 vCPUs, summing to 4.3 min.", "The learned potential PET-OMat, finite-difference Hessian to precondition DFT's relaxation (8 atoms): 12 s on 4 vCPUs (AMD EPYC).", "VASP, vdW-DF-cx relaxation (8 atoms, 162 k-points, 4 steps): 2.9 min on 16 vCPUs (AMD EPYC).", "VASP, vdW-DF-cx single point with band energies (8 atoms, 432 k-points, bands at 96 k-points): 2.4 min on 16 vCPUs (AMD EPYC).", "Together these used 2.6 vCPU-hours."]}}